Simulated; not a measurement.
{"formula": "Mg2NiIn2", "space_group": "I4_1/amd", "property": "relaxed structure and formation energy", "method": {"name": "r²SCAN", "program": "dft", "known_error": "On alloys and other crystals with few anions or none in our tests, it missed measured formation enthalpies by 0.05 eV per atom and volumes by 1.5% on average. Its competing phases and elements may have used any of our builds. Put on one zero, their energies agreed within 0.13 meV per atom in nine of ten, but about one magnetic run in fifty ended in another state."}, "notes": ["A learned potential took the relaxation's first steps, and DFT finished it. No distortion of lower symmetry was looked for, except any that an order of spins or orbitals brings, so the crystal may be unstable against one.", "The hull is built from a list of measured and predicted phases of these elements, in the same method. Most of those were relaxed by a learned potential and then loosely by DFT, which in a few left the potential's cell as it was.", "In our tests the cohesive energies of 22 transition metals missed by 0.4 eV per atom on average, and a compound carries its elements' errors in proportion.", "The states at the Fermi level are averaged over about 0.1 eV.", "The formation energy is relative to hcp Mg, ferromagnetic fcc Ni and tetragonal In.", "Our list of phases has no other structure of this formula, so none was compared."], "values": {"formation_energy_eV_per_atom": -0.122, "energy_above_hull_meV_per_atom": 63, "cohesive_energy_eV_per_atom": 2.7, "band_gap_eV": 0.0, "states_at_fermi_level_per_eV_per_atom": 0.44, "unenhanced_sommerfeld_coefficient_mJ_per_K2_per_mol_of_atoms": 1.05, "density_g_per_cm3": 5.49, "volume_Å3_per_atom": 20.39, "magnetic_order": "none", "dimensions_of_bonding": 3, "is_polar": false, "nearest_neighbours_Å": {"Ni–In": 2.62, "Mg–Ni": 2.65}, "neighbours": {"Mg": "2 Ni at 2.65 Å (111° apart), 7 In (1 at 2.96, 4 at 3.09 and 2 at 3.24 Å) and 2 Mg at 3.19 Å", "Ni": "4 In at 2.62 Å and 4 Mg at 2.65 Å", "In": "2 Ni at 2.62 Å (113° apart), 7 Mg (1 at 2.96, 4 at 3.09 and 2 at 3.24 Å) and 2 In at 3.28 Å"}, "lowest_mixture_of_other_formulas": [{"formula": "MgNiIn", "space_group": "Fddd", "share_of_atoms": 0.6, "formation_energy_eV_per_atom": -0.218, "structure_is_from": "Alexandria"}, {"formula": "MgIn", "space_group": "P4/mmm", "share_of_atoms": 0.4, "formation_energy_eV_per_atom": -0.136, "structure_is_from": "the Materials Project"}], "energy_above_that_mixture_meV_per_atom": 63}, "structure": {"origin_choice": 2, "cell": {"a": 4.367, "c": 21.392}, "sites": [["Mg", "8e", 0, 0.25, 0.1955], ["Ni", "4a", 0, 0.75, 0.125], ["In", "8e", 0, 0.25, 0.0571]], "relaxed_in": "r²SCAN", "before_relaxation": {"source": "a calculated one from the Alexandria database", "space_group": "I4_1/amd", "origin_choice": 2, "cell": {"a": 4.399, "c": 21.788}, "sites": [["Mg", "8e", 0, 0.25, 0.1961], ["Ni", "4a", 0, 0.75, 0.125], ["In", "8e", 0, 0.25, 0.0574]]}}, "notes_on_the_results": {"notes": ["No lower state came from starting with parallel or opposed spins."]}, "run_times": {"relaxation_and_ground_state": ["The learned potential PET-OMat, first guess at the structure, which DFT may not use (10 atoms): 8 s on 4 vCPUs (Intel Xeon).", "r²SCAN single point, 8 runs (10 atoms): from 15 s (200 k-points, light settings) to 37 s (243 k-points, spin-polarised, light settings) on 4 vCPUs (Intel Xeon), summing to 3.2 min.", "r²SCAN single point, 4 runs (20 atoms, 100 k-points, spin-polarised, light settings): 8 to 32 s each on 16 vCPUs, summing to 78 s.", "r²SCAN relaxation, 2 runs (10 atoms, 6 steps): 7 s (512 k-points) and 9 s (243 k-points) on 16 vCPUs.", "r²SCAN single point with band energies (10 atoms, 243 k-points, bands at 127 k-points): 11 s on 16 vCPUs (Intel Xeon).", "Together these used 41 vCPU-minutes."]}}